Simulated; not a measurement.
{"formula": "Nb2MoO8", "space_group": "P1", "property": "point defect", "of": {"defect": "N on O's site", "site": ["O", "1a", 0.238, 0.5828, 0.6315]}, "method": {"name": "r²SCAN supercell at one k-point, searched from several starting structures in PBEsol, relaxed in VASP, given its energies by single points in our DFT code, corrected for its size, and set against HSE06's band edges", "program": "VASP 6.6.1 for the supercells' structures, with our DFT code for their energies, our DFT code for the band edges and the permittivity, and pydefect 0.10.1 for the correction", "known_error": "Twenty-four acceptors' levels were 0.26 eV from measured ones on average, and mostly too deep; formation energies were 0.5 eV off for Schottky and Frenkel pairs, nearly all in halides, and a like calculation of neutral oxygen vacancies was 0.8 eV off. All those tests but the oxygen vacancies' had VASP's energies for the supercells, and not our DFT code's. The cells weren't relaxed again in our DFT code, which would usually change the energies only slightly. A capture's relaxation and emission peak are more sensitive to that."}, "notes": ["The remaining notes are on the crystal's structure and ground state.", "The gap in r²SCAN is typically 20 to 30% too narrow, by our tests."], "caution": "Some of these results are doubtful; see the notes after them.", "structure": {"cell": {"a": 3.855, "b": 3.982, "c": 10.274, "alpha": 89.59, "beta": 79.19, "gamma": 89.85}, "sites": [["Nb", "1a", 0, 0, 0], ["Nb", "1a", 0.3686, 0.1323, 0.2625], ["Mo", "1a", 0.2764, 0.1532, 0.6317], ["O", "1a", 0.1059, 0.0658, 0.8135], ["O", "1a", 0.238, 0.5828, 0.6315], ["O", "1a", 0.2877, 0.0742, 0.4492], ["O", "1a", 0.3681, 0.5784, 0.2603], ["O", "1a", 0.4761, 0.0607, 0.0486], ["O", "1a", 0.7226, 0.0939, 0.6315], ["O", "1a", 0.8936, 0.072, 0.2135], ["O", "1a", 0.9983, 0.5542, 0.0014]], "relaxed_in": "r²SCAN", "starting_structure": "a calculated one from the Alexandria database"}, "values": {"host_band_gap_eV": 3.29, "stable_charges": null, "transition_levels": [{"charges": "+3/-1", "above_valence_band_eV": null, "below_conduction_band_eV": null}], "formation_energy_with_fermi_level_at_valence_band_top_eV": {"+3": null, "+2": null, "+1": null, "0": 4.56, "-1": 5.76}, "formation_energy_with_fermi_level_in_mid_gap_eV": 4.11, "growth_for_these_energies": {"favours_the_defect": "most", "chemical_potentials_from_elements_at_0_K_eV": {"N": -1.03, "O": -1.22}, "in_equilibrium_with": ["the phases into which the crystal would decompose, in its place", "N₂ gas at 1000 K and 1 bar", "solid MoO₃ from the Materials Project", "solid Mo₉O₂₆ from the Materials Project"]}, "capture_of_a_carrier": {"charge_before": 0, "captures": "electron", "zero_phonon_line_eV": 2.1, "relaxation_energy_eV": null, "mean_phonon_energy_meV": null, "huang_rhys_factor": null, "classical_barrier_to_nonradiative_capture_eV": null, "emission_peak_if_radiative_eV": null, "emission_width_at_300_K_eV": null}}, "ground_state": {"method": "r²SCAN", "program": "our DFT code", "energy_above_hull_meV_per_atom": 14, "magnetic_order": "none"}, "notes_on_the_results": {"notes": ["Charges from +3 to −1 were calculated, in a supercell of 88 atoms whose images lie 11.1 Å apart. There, at one mean-value k-point, away from Γ, VASP relaxed 20 defect structures with PBEsol, and then, with r²SCAN, the best at each charge that the defect held. A relaxation stops, often at its first step in the second functional, once it is predicted to gain under 4 meV more in the first or 8 meV in the second, and that gain is counted. One that runs out of steps may have up to 50 meV left. The size correction (after Kumagai and Oba) uses a static permittivity of 11 to 36 by axis. Of three sites it is on the one that is lowest at a charge of −1, by 0.28 and 0.97 eV in PBEsol. Its other charges were started only there, and on another site its levels may differ. Of the eight sites that O has, only three were calculated.", "Aligned by the mean electrostatic potential, HSE06's valence-band top lies 0.69 eV below r²SCAN's, and its conduction-band bottom 0.30 eV above r²SCAN's, whose gap is 2.30 eV with the supercell's settings. Unless it is said below, a deep level stays put while those edges move, so its depth changes by that edge's shift.", "The formation energies and levels are from single points in our DFT code with r²SCAN, at the same k-point, on the structures that VASP relaxed: the perfect cell's and the defect's at charges of +3, +2, +1, 0 and −1, and also as the trapped hole distorts it. The elements' energies are our DFT code's too, as the chemical potentials are. The structures, the spins, the orbitals that decide which states count and the relaxation that follows a capture are VASP's. So are r²SCAN's own gap and band edges above, and the energy by which the perfect crystal traps a carrier, which therefore compares only roughly with the energies here.", "At a charge of −1, it has 1 Mo at 1.68 Å, where O had 1 Mo at 1.72 Å. At a charge of +3, it has 1 O at 1.21 Å, where O had 1 Mo at 1.72 Å (of which 1 Mo is now 2.35 Å away), and one O atom has moved 1.5 Å towards the defect's site.", "At a charge of +1 it or the atoms near it can rearrange, but the best such structure that was found didn't come out stable: it has 1 O at 1.37 Å and 1 Mo at 1.83 Å, where O had 1 Mo at 1.72 Å, and lies 0.7 Å off the site, and one O atom has moved 0.7 Å towards the defect's site.", "These energies put the crystal 14 meV per atom above its competing phases of other formulas, which is within the functional's error, so it is taken as level with them, which narrows the chemical potentials' range or fixes them.", "At a charge of 0 the defect can capture an electron from the conduction-band bottom, which frees 2.10 eV. The energy that the atoms then give to phonons is too sensitive to the small forces that were left on the initial structure, so it isn't given, and nor is what follows from it. Any error in HSE06's gap passes into these energies. This capture is at the level (0/−1), 1.19 eV above the valence-band top and 2.10 eV below the conduction-band bottom. That isn't among the levels above, since the state at a charge of 0 didn't come out stable. In that state, with one unpaired electron and 42% of the atoms' spin on one N, it has 1 Mo at 1.77 Å, where O had 1 Mo at 1.72 Å. The electron is taken from its band's edge, though by this method it first traps itself in this crystal, by 0.34 eV, which would lower the zero-phonon line by as much.", "N₂ and O₂ are taken as no richer than at 1000 K and 1 bar, and all else is at 0 K. With the Fermi level near enough to the valence-band top its energy is below zero, so it would form until it had pushed the Fermi level back.", "No charge more positive than +3 was calculated, though it may reach one, so a level may be missing, and the formation energy too high. Only the nearest neighbours are listed, so longer bonds may be left out. In such a compound of Mo and Nb, HSE06's gap may be too wide as well as too narrow, and the levels' depths err with it. The edges' error also passes into the formation energies of charged states, and of those with a shallow or localised carrier.", "With two or more holes, this defect may have a lower structure than the search found, since the atoms around it can then bond or move in more ways than were tried. So the values that this is likeliest to change aren't given, and the others are for the structures that were found."]}, "run_times": {"this_property": ["Our DFT code, r²SCAN single point (11 atoms, 60 k-points): 9 s on 4 vCPUs (AMD EPYC).", "Our DFT code, HSE06 single point with band energies (11 atoms, 60 k-points, bands at 4 k-points): 82 s on 16 vCPUs (AMD EPYC).", "Our DFT code, r²SCAN single point with band energies (11 atoms, 128 k-points, bands at 4 k-points): 18 s on 4 vCPUs (AMD EPYC).", "Our DFT code, r²SCAN DFPT Γ-point phonons, permittivity and Born charges with their ground state (11 atoms, 112 k-points, further k-points of its own for the field's response): 43 s on 16 vCPUs (AMD EPYC).", "pydefect, finite-size charge corrections, 33 runs: 2 to 5 s each on 4 vCPUs (AMD EPYC), summing to 97 s.", "Our DFT code, r²SCAN single point, 7 runs (88 atoms, 1 k-point): from 41 s (charged cell) to 1.8 min (spin-polarised) on 4 vCPUs (Intel Xeon), summing to 7.3 min.", "Our DFT code, r²SCAN single point with band energies (11 atoms, 128 k-points, bands at 18 k-points): 39 s on 4 vCPUs (Intel Xeon).", "Its runs, timed or not, include those on the perfect crystal, and any on an element, but not those behind its hull of competing phases."]}}